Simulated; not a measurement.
{"formula": "SrSnBi", "space_group": "Cmcm", "property": "relaxed structure and formation energy", "method": {"name": "r²SCAN+rVV10", "program": "dft", "known_error": "On layered crystals in our tests, it missed measured formation enthalpies by 0.08 eV per atom and volumes by 1.9% on average. Its competing phases and elements may have used any of our builds. Put on one zero, their energies agreed within 0.13 meV per atom in nine of ten, but about one magnetic run in fifty ended in another state."}, "notes": ["A learned potential took the relaxation's first steps, and DFT finished it. No distortion of lower symmetry was looked for, except any that an order of spins or orbitals brings, so the crystal may be unstable against one.", "The values with spin–orbit coupling rest on a further run, with no atom moved. All the others leave it out.", "The hull is built from a list of measured and predicted phases of these elements, in the same method. Most of those were relaxed by a learned potential and then loosely by DFT, which in a few left the potential's cell as it was.", "Without spin–orbit coupling, which lowers free atoms of Tl, Pb, Bi and Po, the cohesive energy is too high.", "The states at the Fermi level are averaged over about 0.1 eV.", "The formation energy is relative to fcc Sr (ferromagnetic in r²SCAN+rVV10, unlike the real metal; the moments lower that metal by about 8 meV per Sr atom), grey Sn and rhombohedral Bi."], "structure": {"cell": {"a": 4.593, "b": 19.112, "c": 4.678}, "sites": [["Sr", "4c", 0, 0.1003, 0.25], ["Sn", "4c", 0, 0.2745, 0.25], ["Bi", "4c", 0, 0.4285, 0.25]], "relaxed_in": "r²SCAN+rVV10", "before_relaxation": {"source": "a calculated one from the Alexandria database", "space_group": "Cmcm", "cell": {"a": 4.637, "b": 19.338, "c": 4.714}, "sites": [["Sr", "4c", 0, 0.1018, 0.25], ["Sn", "4c", 0, 0.2755, 0.25], ["Bi", "4c", 0, 0.4309, 0.25]]}}, "values": {"formation_energy_eV_per_atom": -0.6, "energy_above_hull_meV_per_atom": 84, "cohesive_energy_eV_per_atom": 3.25, "band_gap_eV": 0.0, "states_at_fermi_level_per_eV_per_atom": 0.32, "unenhanced_sommerfeld_coefficient_mJ_per_K2_per_mol_of_atoms": 0.76, "density_g_per_cm3": 6.72, "volume_Å3_per_atom": 34.22, "magnetic_order": "none", "formation_energy_with_spin_orbit_eV_per_atom": -0.602, "band_gap_with_spin_orbit_eV": 0.0, "states_at_fermi_level_with_spin_orbit_per_eV_per_atom": 0.36, "dimensions_of_bonding": 2, "is_polar": false, "nearest_neighbours_Å": {"Sn–Bi": 2.94, "Sr–Bi": 3.32}, "neighbours": {"Sr": "6 Bi (4 at 3.32 and 2 at 4.01 Å) and 5 Sn (1 at 3.33 and 4 at 4.06 Å)", "Sn": "1 Bi at 2.94 Å, 5 Sr (1 at 3.33 and 4 at 4.06 Å) and 4 Sn at 3.41 Å", "Bi": "1 Sn at 2.94 Å, 6 Sr (4 at 3.32 and 2 at 4.01 Å) and 2 Bi at 3.60 Å"}, "lowest_mixture_of_other_formulas": [{"formula": "Sr2Bi3", "space_group": "Pnna", "share_of_atoms": 0.556, "formation_energy_eV_per_atom": -0.855, "structure_is_from": "the Materials Project"}, {"formula": "SrSn2", "space_group": "P6_3mc", "share_of_atoms": 0.333, "formation_energy_eV_per_atom": -0.627, "structure_is_by_analogy": true}, {"formula": "Sn", "share_of_atoms": 0.111}], "energy_above_that_mixture_meV_per_atom": 84}, "notes_on_the_results": {"notes": ["The strongest bonds, judged by their lengths, form layers, and the shortest contact between those is Bi–Bi at 3.60 Å.", "Another structure of this formula, one built by analogy with a form of SrSnP, in space group P4/nmm, lies 1 meV per atom above the crystal, which counts as a tie, and its volume is about 2% larger.", "No moments survive from a start with parallel spins."]}, "run_times": {"relaxation_and_ground_state": ["The learned potential PET-MAD, first guess at the structure, which DFT may not use (6 atoms): 16 s on 4 vCPUs (Intel Xeon).", "r²SCAN+rVV10 single point, 3 runs (6 atoms): from 12 s (48 k-points, spin-polarised) to 19 s (160 k-points, spin-polarised, light settings) on 4 vCPUs (Intel Xeon), summing to 43 s.", "r²SCAN+rVV10 relaxation, 2 runs (6 atoms): 15 s (216 k-points, 7 steps) and 20 s (540 k-points, 5 steps) on 16 vCPUs (Intel Xeon).", "r²SCAN+rVV10 single point with band energies (6 atoms, 280 k-points, bands at 214 k-points): 8 s on 16 vCPUs (AMD EPYC).", "r²SCAN+rVV10 single point with density of states (6 atoms, 100 k-points, 800-point k-mesh for the density of states): 10 s on 16 vCPUs (Intel Xeon).", "r²SCAN+rVV10+SOC single point with density of states (6 atoms, 100 k-points, 800-point k-mesh for the density of states): 19 s on 16 vCPUs (Intel Xeon).", "Together these used 23 vCPU-minutes."]}}